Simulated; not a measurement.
{"formula": "Rb3Bi2Br9", "space_group": "P2_1/c", "property": "relaxed structure and formation energy", "method": {"name": "r²SCAN+rVV10", "program": "dft"}, "notes": ["A learned potential took the relaxation's first steps, and DFT finished it. No distortion of lower symmetry was looked for, except any that an order of spins or orbitals brings, so the crystal may be unstable against one.", "The values with spin–orbit coupling rest on a further run, with no atom moved. All the others leave it out. In our tests on four compounds of Pb, formation energies lay 0.12 eV per atom below measured enthalpies on average without the coupling, and 0.03 below with it.", "The hull is built from a list of measured and predicted phases of these elements, in the same method. Most of those were relaxed by a learned potential and then loosely by DFT, which in a few left the potential's cell as it was.", "Without spin–orbit coupling, which lowers free atoms of Tl, Pb, Bi and Po, the cohesive energy is too high.", "A label such as Rb1 counts that element's sites, in the structure's order.", "The formation energy is relative to bcc Rb, rhombohedral Bi and solid Br₂.", "Without spin–orbit coupling, the gap in r²SCAN+rVV10 of a compound of Pb, Bi or Po can be far wider than the real one, as it is in PbTe and Bi₂Te₃.", "With spin–orbit coupling a gap in r²SCAN+rVV10 is usually too narrow, so it needn't be nearer the real one than the gap without."], "caution": "Some of these results are doubtful; see the notes after them.", "values": {"formation_energy_eV_per_atom": -1.372, "energy_above_hull_meV_per_atom": 0, "cohesive_energy_eV_per_atom": 2.87, "band_gap_eV": 3.15, "gap_is_direct": true, "least_direct_gap_eV": 3.15, "density_g_per_cm3": 4.53, "volume_Å3_per_atom": 36.49, "magnetic_order": "none", "formation_energy_with_spin_orbit_eV_per_atom": -1.32, "band_gap_with_spin_orbit_eV": 2.23, "least_direct_gap_with_spin_orbit_eV": 2.23, "dimensions_of_bonding": 3, "is_polar": false, "nearest_neighbours_Å": {"Bi–Br": 2.74, "Rb–Br": 3.42}, "neighbours": {"Rb1": "9 Br at 3.43 to 4.00 Å", "Rb2": "8 Br at 3.42 to 3.80 Å [1 more Br at 4.25 Å]", "Rb3": "8 Br at 3.44 to 3.75 Å", "Bi1 and Bi2": "6 Br at 2.74 to 3.04 Å [BiBr₆ octahedron, uneven bonds, angles 84 to 96°]", "Br1, Br2, Br3, Br7 and Br8": "1 Bi at 2.74 to 2.76 Å and 3 Rb at 3.45 to 3.86 Å", "Br4": "2 Bi at 2.99 Å (144° apart) and 2 Rb at 3.43 and 3.48 Å", "Br5 and Br6": "2 Bi at 2.99 to 3.04 Å (142 to 148° apart) and 3 Rb at 3.42 to 4.00 Å", "Br9": "1 Bi at 2.74 Å and 2 Rb at 3.44 and 3.46 Å"}, "lowest_mixture_of_other_formulas": [{"formula": "Rb2BiBr5", "space_group": "Pnma", "share_of_atoms": 0.857, "formation_energy_eV_per_atom": -1.464, "structure_is_by_analogy": true}, {"formula": "BiBr3", "space_group": "C2/m", "share_of_atoms": 0.143, "formation_energy_eV_per_atom": -0.814, "structure_is_from": "the Materials Project"}], "energy_above_that_mixture_meV_per_atom": -1}, "measured": ["Measured on Rb3Bi2Br9 (orthorhombic, Pnma): band gap 2.62 eV.", "Measured on Rb3Bi2Br9 (phase not stated): density 4.51 g/cm³ (single crystal)."], "structure": {"cell": {"a": 18.994, "b": 8.114, "c": 13.263, "beta": 91.36}, "sites": [["Rb", "4e", 0.0642, 0.0903, 0.31], ["Rb", "4e", 0.2607, 0.564, 0.4886], ["Rb", "4e", 0.4204, 0.078, 0.6537], ["Bi", "4e", 0.1583, 0.5142, 0.1565], ["Bi", "4e", 0.34, 0.0036, 0.323], ["Br", "4e", 0.0512, 0.1829, 0.5821], ["Br", "4e", 0.0928, 0.6915, 0.6172], ["Br", "4e", 0.1052, -0.0016, 0.8474], ["Br", "4e", 0.2112, 0.5281, 0.9465], ["Br", "4e", 0.2475, 0.2065, 0.185], ["Br", "4e", 0.2898, 0.6903, 0.2237], ["Br", "4e", 0.3899, 0.2146, 0.9149], ["Br", "4e", 0.4166, 0.6958, 0.9535], ["Br", "4e", 0.4415, 0.0031, 0.1794]], "relaxed_in": "r²SCAN+rVV10", "before_relaxation": {"source": "a calculated one from the Materials Project", "space_group": "P2_1/c", "cell": {"a": 19.283, "b": 8.255, "c": 13.493, "beta": 90.9}, "sites": [["Rb", "4e", 0.0659, 0.0848, 0.3151], ["Rb", "4e", 0.2596, 0.567, 0.4931], ["Rb", "4e", 0.4196, 0.0792, 0.6545], ["Bi", "4e", 0.1608, 0.5101, 0.1612], ["Bi", "4e", 0.3383, 0.0037, 0.326], ["Br", "4e", 0.055, 0.183, 0.5886], ["Br", "4e", 0.0934, 0.7038, 0.623], ["Br", "4e", 0.109, 0.0067, 0.8495], ["Br", "4e", 0.2126, 0.5265, 0.9521], ["Br", "4e", 0.2488, 0.2057, 0.1883], ["Br", "4e", 0.2885, 0.6928, 0.2271], ["Br", "4e", 0.3862, 0.2185, 0.9162], ["Br", "4e", 0.4141, 0.6909, 0.9539], ["Br", "4e", 0.4405, 0.0055, 0.1864]]}}, "notes_on_the_results": {"notes": ["Through its 6 Br, each Bi shares corners with 3 Bi (Bi–Br–Bi 142 to 148°). That count leaves out Rb.", "Learned potentials relaxed some other structures of this formula and put them higher, and DFT didn't calculate them, so one may still be lower. The nearest are in space groups P-3m1 and C2/m, and are estimated to lie about 20 and 20 meV per atom higher.", "The relaxed crystal is itself among the listed phases, one from the Materials Project, and the Materials Project or the COD lists a sample in its space group.", "No moments survive from a start with parallel spins.", "The band gap is direct, at Γ. The valence bands are as high at a point near k = (0, 0, 0.33), to within 0.01 eV. Here k is in the reciprocal axes of the conventional cell.", "Its band edges weren't searched for again with spin–orbit coupling, so its gap with that may be too wide."], "on_the_method": {"known_error": "On compounds with a large volume per atom in our tests, it missed measured formation enthalpies by 0.06 eV per atom and volumes by 1.7% on average. Its competing phases and elements may have used any of our builds. Put on one zero, their energies agreed within 0.13 meV per atom in nine of ten, but about one magnetic run in fifty ended in another state."}}, "run_times": {"relaxation_and_ground_state": ["The learned potential PET-MAD, first guess at the structure, which DFT may not use (56 atoms): 16 s on 4 vCPUs (AMD EPYC).", "r²SCAN+rVV10 single point, 2 runs (56 atoms): 12 s (4 k-points) and 24 s (6 k-points, spin-polarised) on 16 vCPUs (AMD EPYC).", "r²SCAN+rVV10 relaxation, 2 runs (56 atoms): 36 s (24 k-points, 2 steps) and 43 s (6 k-points, 9 steps) on 16 vCPUs (AMD EPYC).", "r²SCAN+rVV10 single point with band energies, 2 runs (56 atoms, 6 k-points): 21 s (bands at 11 k-points) and 44 s (bands at 27 k-points) on 16 vCPUs (AMD EPYC).", "r²SCAN+rVV10+SOC single point with band energies (56 atoms, 4 k-points, bands at 13 k-points): 84 s on 16 vCPUs (AMD EPYC).", "Together these used 71 vCPU-minutes."]}}